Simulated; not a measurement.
{"material": "amorphous B₀.₆Be₀.₄O₁.₃ on 4H-SiC", "family": "amorphous insulators on GaN and silicon carbide", "design": {"channel": "4H-SiC", "host": "B", "guest": "Be", "share": 0.4, "nitrogen": 0}, "what": "one periodic stack of amorphous B₀.₆Be₀.₄O₁.₃ and 4H-SiC(0001), with two interfaces", "formula": "Be23B34C120H24O86Si120", "method": "Quenched from the melt with the learned potential PET-MAD, and partly relaxed in r²SCAN with the channel's inner planes held. The barriers use this stack's line-up, HSE06 edges for the channel, and dielectric-dependent PBE0 edges for the vibrating glass. The channel is two mirrored halves, whose backs are capped with hydrogen and face each other across a gap.", "check_against_measurements": {"summary": "Barriers for holes were compared with 18 photoemission values from three groups, mostly of simple oxides on GaN. A change of insulator within one group's values was 0.63 eV off, against 1.03 eV for predicting no change, but among the metal oxides alone it was hardly better than predicting no change. Barriers for electrons failed the same check (1.6 eV off, no better than no change), and oxynitrides, the interface's own dipole and the other properties are unchecked.", "properties": {"barrier for holes": {"bar": "missed, with an error in a change of 0.63 eV, where 0.5 was allowed and predicting no change gives 1.03", "least_change_taken_as_resolved": "0.65 eV"}}, "failed": {"barrier for electrons": "an error in a change of 1.63 eV, against a bar of 0.50 and 1.60 for predicting no change"}}, "known_limit": "Against 12 measured cases on GaN and SiC, ten of this method's conduction edges were within about 0.8 eV, as often high as low. MgO's was about 3 eV too low, and that of an oxide of Al and Ti 1.5 eV too high. So a change in the barrier for electrons between insulators was no better than predicting none.", "caveats": ["By our own rule, a cell is partly crystallised if its cations' strongest Bragg peak is over half a perfect crystal's. Glassy ones have 0.15 to 0.4 of it, and some lie between.", "The hybrid's gaps of these glasses can miss those of real films by about 2 eV either way. Silica's is 9.9 eV against a measured 8.9 (Afanas'ev and Stesmans, 2000), and MgO's barriers on GaN are 2.3 eV for holes and 0.1 for electrons, against a measured 1.2 and 2.8 (Supardan and colleagues, 2019)."], "quench_ps": 14.7, "partly_crystallised": false, "strongest_bragg_peak_of_the_cations": 0.178, "barriers_ev": {"electrons": 0.608, "holes": 5.447}, "r2scan_gap_at_one_k_point_ev": 2.75, "largest_force_left_ev_angstrom": 0.062, "structure_from_learned_potential": {"lattice_angstrom": [[9.228, 5.328, 0.0], [-9.228, 5.328, 0.0], [0.0, 0.0, 46.368]], "sites_fractional": [["Si", 0.9939, 0.4967, 0.5888], ["Si", 0.1651, 0.8319, 0.5915], ["Si", 0.9947, 0.0022, 0.5926], ["Si", 0.1547, 0.3364, 0.5931], ["Si", 0.329, 0.6729, 0.5924], ["Si", 0.3329, 0.1703, 0.5912], ["Si", 0.4946, 0.4939, 0.5916], ["Si", 0.6651, 0.8344, 0.5909], ["Si", 0.501, 0.0046, 0.5916], ["Si", 0.6675, 0.3302, 0.5893], ["Si", 0.8294, 0.6597, 0.5932], ["Si", 0.8257, 0.1606, 0.5889], ["C", 0.1618, 0.6644, 0.5769], ["C", 0.3308, 0.0014, 0.5781], ["C", 0.1642, 0.1711, 0.5792], ["C", 0.3282, 0.5013, 0.58], ["C", 0.4973, 0.8342, 0.5779], ["C", 0.5001, 0.3328, 0.5768], ["C", 0.6627, 0.6636, 0.5792], ["C", 0.8299, 0.9975, 0.5759], ["C", 0.6639, 0.1653, 0.5754], ["C", 0.831, 0.4991, 0.5761], ["C", 0.9966, 0.8326, 0.5796], ["C", 0.9935, 0.3304, 0.5764], ["Si", 0.166, 0.6664, 0.5366], ["Si", 0.333, 0.0005, 0.5373], ["Si", 0.1659, 0.1677, 0.5377], ["Si", 0.3322, 0.5002, 0.5378], ["Si", 0.4996, 0.8336, 0.5372], ["Si", 0.5001, 0.3332, 0.5366], ["Si", 0.6662, 0.666, 0.5376], ["Si", 0.8327, 0.9993, 0.5363], ["Si", 0.666, 0.1661, 0.5359], ["Si", 0.833, 0.5001, 0.5362], ["Si", 0.9991, 0.8331, 0.5379], ["Si", 0.9991, 0.3325, 0.5363], ["C", 0.1667, 0.5, 0.5233], ["C", 0.3333, 0.8333, 0.5233], ["C", 0.1667, 1.0, 0.5233], ["C", 0.3333, 0.3333, 0.5233], ["C", 0.5, 0.6667, 0.5233], ["C", 0.5, 0.1667, 0.5233], ["C", 0.6667, 0.5, 0.5233], ["C", 0.8333, 0.8333, 0.5233], ["C", 0.6667, 1.0, 0.5233], ["C", 0.8333, 0.3333, 0.5233], ["C", 0.0, 0.6667, 0.5233], ["C", 0.0, 0.1667, 0.5233], ["Si", 0.1667, 0.5, 0.4824], ["Si", 0.3333, 0.8333, 0.4824], ["Si", 0.1667, 1.0, 0.4824], ["Si", 0.3333, 0.3333, 0.4824], ["Si", 0.5, 0.6667, 0.4824], ["Si", 0.5, 0.1667, 0.4824], ["Si", 0.6667, 0.5, 0.4824], ["Si", 0.8333, 0.8333, 0.4824], ["Si", 0.6667, 1.0, 0.4824], ["Si", 0.8333, 0.3333, 0.4824], ["Si", 0.0, 0.6667, 0.4824], ["Si", 0.0, 0.1667, 0.4824], ["C", 0.1667, 0.6667, 0.4688], ["C", 0.3333, 0.0, 0.4688], ["C", 0.1667, 0.1667, 0.4688], ["C", 0.3333, 0.5, 0.4688], ["C", 0.5, 0.8333, 0.4688], ["C", 0.5, 0.3333, 0.4688], ["C", 0.6667, 0.6667, 0.4688], ["C", 0.8333, 0.0, 0.4688], ["C", 0.6667, 0.1667, 0.4688], ["C", 0.8333, 0.5, 0.4688], ["C", 0.0, 0.8333, 0.4688], ["C", 0.0, 0.3333, 0.4688], ["Si", 0.1667, 0.6667, 0.4281], ["Si", 0.3333, 0.0, 0.4281], ["Si", 0.1667, 0.1667, 0.4281], ["Si", 0.3333, 0.5, 0.4281], ["Si", 0.5, 0.8333, 0.4281], ["Si", 0.5, 0.3333, 0.4281], ["Si", 0.6667, 0.6667, 0.4281], ["Si", 0.8333, 0.0, 0.4281], ["Si", 0.6667, 0.1667, 0.4281], ["Si", 0.8333, 0.5, 0.4281], ["Si", 0.0, 0.8333, 0.4281], ["Si", 0.0, 0.3333, 0.4281], ["C", 1.0, 0.5, 0.4147], ["C", 0.1667, 0.8333, 0.4147], ["C", 0.0, 0.0, 0.4147], ["C", 0.1667, 0.3333, 0.4147], ["C", 0.3333, 0.6667, 0.4147], ["C", 0.3333, 0.1667, 0.4147], ["C", 0.5, 0.5, 0.4147], ["C", 0.6667, 0.8333, 0.4147], ["C", 0.5, 1.0, 0.4147], ["C", 0.6667, 0.3333, 0.4147], ["C", 0.8333, 0.6667, 0.4147], ["C", 0.8333, 0.1667, 0.4147], ["Si", 1.0, 0.5, 0.3738], ["Si", 0.1667, 0.8333, 0.3738], ["Si", 0.0, 0.0, 0.3738], ["Si", 0.1667, 0.3333, 0.3738], ["Si", 0.3333, 0.6667, 0.3738], ["Si", 0.3333, 0.1667, 0.3738], ["Si", 0.5, 0.5, 0.3738], ["Si", 0.6667, 0.8333, 0.3738], ["Si", 0.5, 1.0, 0.3738], ["Si", 0.6667, 0.3333, 0.3738], ["Si", 0.8333, 0.6667, 0.3738], ["Si", 0.8333, 0.1667, 0.3738], ["C", 0.1667, 0.6667, 0.3602], ["C", 0.3333, 0.0, 0.3602], ["C", 0.1667, 0.1667, 0.3602], ["C", 0.3333, 0.5, 0.3602], ["C", 0.5, 0.8333, 0.3602], ["C", 0.5, 0.3333, 0.3602], ["C", 0.6667, 0.6667, 0.3602], ["C", 0.8333, 0.0, 0.3602], ["C", 0.6667, 0.1667, 0.3602], ["C", 0.8333, 0.5, 0.3602], ["C", 0.0, 0.8333, 0.3602], ["C", 0.0, 0.3333, 0.3602], ["H", 0.1667, 0.6667, 0.3371], ["H", 0.3333, 0.0, 0.3371], ["H", 0.1667, 0.1667, 0.3371], ["H", 0.3333, 0.5, 0.3371], ["H", 0.5, 0.8333, 0.3371], ["H", 0.5, 0.3333, 0.3371], ["H", 0.6667, 0.6667, 0.3371], ["H", 0.8333, 0.0, 0.3371], ["H", 0.6667, 0.1667, 0.3371], ["H", 0.8333, 0.5, 0.3371], ["H", 0.0, 0.8333, 0.3371], ["H", 0.0, 0.3333, 0.3371], ["Si", 0.9965, 0.5068, 0.0019], ["Si", 0.1627, 0.8327, 0.0016], ["Si", 0.0026, 0.9983, 0.9983], ["Si", 0.1672, 0.3362, 0.9998], ["Si", 0.3254, 0.664, 0.9999], ["Si", 0.3329, 0.1686, 0.0008], ["Si", 0.4938, 0.5045, 0.0002], ["Si", 0.6675, 0.8319, 0.999], ["Si", 0.4929, 0.0077, 0.9971], ["Si", 0.6642, 0.3408, 0.0006], ["Si", 0.8259, 0.6683, 0.0015], ["Si", 0.8331, 0.1759, 0.9978], ["C", 0.1649, 0.6691, 0.015], ["C", 0.3297, 0.0003, 0.0143], ["C", 0.1647, 0.1678, 0.013], ["C", 0.3279, 0.5014, 0.015], ["C", 0.4981, 0.8373, 0.0101], ["C", 0.497, 0.337, 0.0138], ["C", 0.6622, 0.6679, 0.0151], ["C", 0.8347, 0.0058, 0.0108], ["C", 0.664, 0.1691, 0.012], ["C", 0.8306, 0.5043, 0.0151], ["C", 0.9962, 0.8329, 0.0144], ["C", 0.9988, 0.3373, 0.0127], ["Si", 0.1665, 0.6669, 0.0549], ["Si", 0.3332, 0.0, 0.0544], ["Si", 0.1662, 0.1667, 0.0539], ["Si", 0.3324, 0.5002, 0.0546], ["Si", 0.4998, 0.8344, 0.0529], ["Si", 0.4996, 0.3342, 0.0542], ["Si", 0.6658, 0.6667, 0.0548], ["Si", 0.8339, 0.0015, 0.053], ["Si", 0.6661, 0.1664, 0.0534], ["Si", 0.8328, 0.5009, 0.0549], ["Si", 0.9993, 0.8334, 0.0545], ["Si", 0.9997, 0.3336, 0.0539], ["C", 0.1667, 0.5, 0.0678], ["C", 0.3333, 0.8333, 0.0678], ["C", 0.1667, 1.0, 0.0678], ["C", 0.3333, 0.3333, 0.0678], ["C", 0.5, 0.6667, 0.0678], ["C", 0.5, 0.1667, 0.0678], ["C", 0.6667, 0.5, 0.0678], ["C", 0.8333, 0.8333, 0.0678], ["C", 0.6667, 1.0, 0.0678], ["C", 0.8333, 0.3333, 0.0678], ["C", 0.0, 0.6667, 0.0678], ["C", 0.0, 0.1667, 0.0678], ["Si", 0.1667, 0.5, 0.1086], ["Si", 0.3333, 0.8333, 0.1086], ["Si", 0.1667, 1.0, 0.1086], ["Si", 0.3333, 0.3333, 0.1086], ["Si", 0.5, 0.6667, 0.1086], ["Si", 0.5, 0.1667, 0.1086], ["Si", 0.6667, 0.5, 0.1086], ["Si", 0.8333, 0.8333, 0.1086], ["Si", 0.6667, 1.0, 0.1086], ["Si", 0.8333, 0.3333, 0.1086], ["Si", 0.0, 0.6667, 0.1086], ["Si", 0.0, 0.1667, 0.1086], ["C", 0.1667, 0.6667, 0.1222], ["C", 0.3333, 0.0, 0.1222], ["C", 0.1667, 0.1667, 0.1222], ["C", 0.3333, 0.5, 0.1222], ["C", 0.5, 0.8333, 0.1222], ["C", 0.5, 0.3333, 0.1222], ["C", 0.6667, 0.6667, 0.1222], ["C", 0.8333, 0.0, 0.1222], ["C", 0.6667, 0.1667, 0.1222], ["C", 0.8333, 0.5, 0.1222], ["C", 0.0, 0.8333, 0.1222], ["C", 0.0, 0.3333, 0.1222], ["Si", 0.1667, 0.6667, 0.1629], ["Si", 0.3333, 0.0, 0.1629], ["Si", 0.1667, 0.1667, 0.1629], ["Si", 0.3333, 0.5, 0.1629], ["Si", 0.5, 0.8333, 0.1629], ["Si", 0.5, 0.3333, 0.1629], ["Si", 0.6667, 0.6667, 0.1629], ["Si", 0.8333, 0.0, 0.1629], ["Si", 0.6667, 0.1667, 0.1629], ["Si", 0.8333, 0.5, 0.1629], ["Si", 0.0, 0.8333, 0.1629], ["Si", 0.0, 0.3333, 0.1629], ["C", 1.0, 0.5, 0.1764], ["C", 0.1667, 0.8333, 0.1764], ["C", 0.0, 0.0, 0.1764], ["C", 0.1667, 0.3333, 0.1764], ["C", 0.3333, 0.6667, 0.1764], ["C", 0.3333, 0.1667, 0.1764], ["C", 0.5, 0.5, 0.1764], ["C", 0.6667, 0.8333, 0.1764], ["C", 0.5, 1.0, 0.1764], ["C", 0.6667, 0.3333, 0.1764], ["C", 0.8333, 0.6667, 0.1764], ["C", 0.8333, 0.1667, 0.1764], ["Si", 1.0, 0.5, 0.2172], ["Si", 0.1667, 0.8333, 0.2172], ["Si", 0.0, 0.0, 0.2172], ["Si", 0.1667, 0.3333, 0.2172], ["Si", 0.3333, 0.6667, 0.2172], ["Si", 0.3333, 0.1667, 0.2172], ["Si", 0.5, 0.5, 0.2172], ["Si", 0.6667, 0.8333, 0.2172], ["Si", 0.5, 1.0, 0.2172], ["Si", 0.6667, 0.3333, 0.2172], ["Si", 0.8333, 0.6667, 0.2172], ["Si", 0.8333, 0.1667, 0.2172], ["C", 0.1667, 0.6667, 0.2308], ["C", 0.3333, 0.0, 0.2308], ["C", 0.1667, 0.1667, 0.2308], ["C", 0.3333, 0.5, 0.2308], ["C", 0.5, 0.8333, 0.2308], ["C", 0.5, 0.3333, 0.2308], ["C", 0.6667, 0.6667, 0.2308], ["C", 0.8333, 0.0, 0.2308], ["C", 0.6667, 0.1667, 0.2308], ["C", 0.8333, 0.5, 0.2308], ["C", 0.0, 0.8333, 0.2308], ["C", 0.0, 0.3333, 0.2308], ["H", 0.1667, 0.6667, 0.2539], ["H", 0.3333, 0.0, 0.2539], ["H", 0.1667, 0.1667, 0.2539], ["H", 0.3333, 0.5, 0.2539], ["H", 0.5, 0.8333, 0.2539], ["H", 0.5, 0.3333, 0.2539], ["H", 0.6667, 0.6667, 0.2539], ["H", 0.8333, 0.0, 0.2539], ["H", 0.6667, 0.1667, 0.2539], ["H", 0.8333, 0.5, 0.2539], ["H", 0.0, 0.8333, 0.2539], ["H", 0.0, 0.3333, 0.2539], ["O", 0.3263, 0.5362, 0.7532], ["O", 0.1598, 0.4298, 0.8067], ["O", 0.5395, 0.7046, 0.6744], ["O", 0.1553, 0.8157, 0.9661], ["Be", 0.2288, 0.1277, 0.7633], ["Be", 0.8032, 0.3168, 0.8471], ["O", 0.9748, 0.4734, 0.6253], ["O", 0.9883, 0.5257, 0.9666], ["O", 0.7852, 0.1638, 0.8379], ["O", 0.9521, 0.3375, 0.6667], ["O", 0.689, 0.3239, 0.6245], ["B", 0.4245, 0.616, 0.6891], ["Be", 0.8124, 0.478, 0.6379], ["O", 0.3417, 0.1602, 0.966], ["O", 0.099, 0.3787, 0.7215], ["Be", 0.2517, 0.4967, 0.72], ["O", 0.5109, 0.2349, 0.8115], ["B", 0.9959, 0.662, 0.8035], ["Be", 0.4091, 0.1017, 0.7962], ["Be", 0.5141, 0.7009, 0.8296], ["O", 0.6815, 0.3644, 0.9665], ["O", 0.3314, 0.5004, 0.92], ["O", 0.1269, 0.6581, 0.9196], ["O", 0.3083, 0.8318, 0.668], ["Be", 0.2777, 0.1413, 0.9054], ["B", 0.2874, 0.2727, 0.8597], ["Be", 0.8832, 0.815, 0.9063], ["B", 0.2384, 0.5516, 0.8543], ["O", 0.4957, 0.1485, 0.7116], ["O", 0.1551, 0.1708, 0.9158], ["O", 0.8127, 0.6467, 0.7543], ["O", 0.1184, 0.3547, 0.6281], ["B", 0.0259, 0.6883, 0.9118], ["B", 0.2865, 0.4312, 0.8192], ["O", 0.474, 0.0317, 0.9623], ["O", 0.6349, 0.5064, 0.6989], ["O", 0.1134, 0.7822, 0.7913], ["Be", 0.1586, 0.664, 0.9522], ["O", 0.8463, 0.2073, 0.9617], ["Be", 0.8408, 0.018, 0.6374], ["Be", 0.6764, 0.0021, 0.8234], ["B", 0.8227, 0.0117, 0.6978], ["O", 0.9938, 0.1981, 0.8673], ["O", 0.1819, 0.345, 0.9646], ["O", 0.524, 0.7697, 0.7433], ["O", 0.7854, 0.9659, 0.6704], ["O", 0.0229, 0.814, 0.9181], ["O", 0.6852, 0.8555, 0.6256], ["O", 0.371, 0.3848, 0.879], ["B", 0.4158, 0.0961, 0.7344], ["O", 0.9469, 0.1374, 0.7047], ["B", 0.3115, 0.4515, 0.8944], ["B", 0.7694, 0.5288, 0.6927], ["Be", 0.667, 0.1618, 0.637], ["O", 0.8105, 0.1475, 0.6243], ["O", 0.8502, 0.303, 0.7124], ["B", 0.6071, 0.0926, 0.7684], ["O", 0.237, 0.8221, 0.7228], ["O", 0.028, 0.8456, 0.7353], ["B", 0.7397, 0.7362, 0.9503], ["O", 0.0013, 0.2895, 0.9202], ["Be", 0.3395, 0.5148, 0.9527], ["B", 0.5923, 0.8748, 0.7221], ["B", 0.4131, 0.6898, 0.7609], ["O", 0.7343, 0.1788, 0.7551], ["O", 0.3729, 0.0929, 0.9203], ["Be", 0.0714, 0.882, 0.9495], ["B", 0.9089, 0.7117, 0.7311], ["B", 0.8937, 0.2835, 0.937], ["O", 0.8996, 0.5808, 0.8976], ["O", 0.3997, 0.4782, 0.6982], ["O", 0.835, 0.3698, 0.9253], ["O", 0.2645, 0.0504, 0.7365], ["O", 0.5191, 0.9246, 0.7064], ["B", 0.3159, 0.4158, 0.7683], ["B", 0.8174, 0.3151, 0.679], ["Be", 0.6493, 0.8255, 0.6574], ["B", 0.4962, 0.435, 0.688], ["O", 0.4777, 0.0921, 0.762], ["O", 0.32, 0.6978, 0.6272], ["B", 0.7761, 0.2971, 0.7377], ["O", 0.4501, 0.3258, 0.669], ["O", 0.2403, 0.0444, 0.7906], ["B", 0.2248, 0.9093, 0.7969], ["B", 0.4559, 0.8716, 0.8024], ["O", 0.7983, 0.7522, 0.8601], ["B", 0.0151, 0.3817, 0.64], ["O", 0.5242, 0.0304, 0.6258], ["O", 0.3492, 0.1981, 0.6263], ["O", 0.3932, 0.461, 0.7948], ["O", 0.6874, 0.8147, 0.9647], ["O", 0.3616, 0.5678, 0.8393], ["Be", 0.0204, 0.335, 0.8861], ["B", 0.8767, 0.4449, 0.8989], ["Be", 0.3281, 0.7963, 0.6984], ["O", 0.7379, 0.9301, 0.7205], ["B", 0.1721, 0.8937, 0.7297], ["O", 0.3608, 0.9341, 0.8074], ["Be", 0.0713, 0.1092, 0.8866], ["O", 0.0199, 0.9781, 0.964], ["O", 0.6255, 0.6612, 0.8173], ["B", 0.2747, 0.7881, 0.6413], ["O", 0.69, 0.1814, 0.672], ["O", 0.1836, 0.8239, 0.626], ["O", 0.4766, 0.5216, 0.9665], ["O", 0.7555, 0.4071, 0.7452], ["O", 0.4784, 0.4608, 0.6267], ["O", 0.9768, 0.0181, 0.6264], ["Be", 0.5607, 0.5318, 0.7984], ["B", 0.7429, 0.5055, 0.7619], ["Be", 0.7762, 0.6897, 0.8302], ["O", 0.2594, 0.2813, 0.7593], ["O", 0.8102, 0.6703, 0.9658], ["O", 0.3871, 0.7398, 0.7858], ["O", 0.1949, 0.4665, 0.8783], ["O", 0.1527, 0.5928, 0.8407], ["O", 0.3186, 0.6375, 0.7011], ["O", 0.2266, 0.1347, 0.8701], ["B", 0.3999, 0.0953, 0.9486], ["O", 0.7445, 0.3916, 0.8292], ["B", 0.6385, 0.3524, 0.8106], ["O", 0.2887, 0.637, 0.9651], ["Be", 0.5616, 0.0779, 0.6925], ["O", 0.2566, 0.3023, 0.8329], ["Be", 0.8269, 0.459, 0.9537], ["B", 0.8777, 0.1223, 0.8505], ["Be", 0.121, 0.2585, 0.9363], ["B", 0.1082, 0.5206, 0.8141], ["O", 0.5272, 0.8549, 0.8283], ["O", 0.8942, 0.3724, 0.8761], ["B", 0.8496, 0.8917, 0.8633], ["O", 0.0057, 0.535, 0.7995], ["O", 0.6514, 0.4588, 0.7865], ["O", 0.8868, 0.6433, 0.7054], ["O", 0.8215, 0.6192, 0.6271], ["B", 0.4247, 0.3275, 0.6401], ["O", 0.7436, 0.7373, 0.9218], ["O", 0.7994, 0.4443, 0.6738], ["O", 0.9296, 0.9565, 0.8872], ["O", 0.8222, 0.9771, 0.8431], ["O", 0.8891, 0.672, 0.8147], ["B", 0.9796, 0.2729, 0.7115], ["O", 0.6004, 0.0022, 0.7902]]}, "structure_after_r2scan": {"lattice_angstrom": [[9.228, 5.328, 0.0], [-9.228, 5.328, 0.0], [0.0, 0.0, 46.368]], "sites_fractional": [["Si", 0.9983, 0.4962, 0.5883], ["Si", 0.1686, 0.8316, 0.5917], ["Si", 0.9988, 0.0015, 0.592], ["Si", 0.1601, 0.3358, 0.5919], ["Si", 0.3325, 0.672, 0.5919], ["Si", 0.3353, 0.1691, 0.5908], ["Si", 0.4973, 0.4934, 0.5913], ["Si", 0.6681, 0.8336, 0.5903], ["Si", 0.5039, 0.004, 0.5916], ["Si", 0.6705, 0.3297, 0.589], ["Si", 0.833, 0.6589, 0.5933], ["Si", 0.8299, 0.1607, 0.5881], ["C", 0.165, 0.6644, 0.577], ["C", 0.3334, 0.0006, 0.5783], ["C", 0.1675, 0.1701, 0.5788], ["C", 0.3321, 0.5014, 0.5796], ["C", 0.5003, 0.834, 0.578], ["C", 0.5027, 0.3322, 0.5768], ["C", 0.6656, 0.6628, 0.5794], ["C", 0.833, 0.9968, 0.5757], ["C", 0.6666, 0.1648, 0.5754], ["C", 0.8341, 0.4985, 0.5762], ["C", 0.9997, 0.8317, 0.5799], ["C", 0.9971, 0.3301, 0.576], ["Si", 0.1663, 0.6663, 0.5366], ["Si", 0.3334, 0.0003, 0.5372], ["Si", 0.1666, 0.1675, 0.5374], ["Si", 0.333, 0.5005, 0.5375], ["Si", 0.5001, 0.8336, 0.5371], ["Si", 0.5007, 0.333, 0.5365], ["Si", 0.6667, 0.6657, 0.5375], ["Si", 0.8331, 0.9992, 0.5361], ["Si", 0.6663, 0.166, 0.5358], ["Si", 0.8335, 0.5, 0.5362], ["Si", 0.9997, 0.8328, 0.5379], ["Si", 0.9995, 0.3325, 0.5359], ["C", 0.1667, 0.5, 0.5233], ["C", 0.3333, 0.8333, 0.5233], ["C", 0.1667, 1.0, 0.5233], ["C", 0.3333, 0.3333, 0.5233], ["C", 0.5, 0.6667, 0.5233], ["C", 0.5, 0.1667, 0.5233], ["C", 0.6667, 0.5, 0.5233], ["C", 0.8333, 0.8333, 0.5233], ["C", 0.6667, 1.0, 0.5233], ["C", 0.8333, 0.3333, 0.5233], ["C", 0.0, 0.6667, 0.5233], ["C", 0.0, 0.1667, 0.5233], ["Si", 0.1667, 0.5, 0.4824], ["Si", 0.3333, 0.8333, 0.4824], ["Si", 0.1667, 1.0, 0.4824], ["Si", 0.3333, 0.3333, 0.4824], ["Si", 0.5, 0.6667, 0.4824], ["Si", 0.5, 0.1667, 0.4824], ["Si", 0.6667, 0.5, 0.4824], ["Si", 0.8333, 0.8333, 0.4824], ["Si", 0.6667, 1.0, 0.4824], ["Si", 0.8333, 0.3333, 0.4824], ["Si", 0.0, 0.6667, 0.4824], ["Si", 0.0, 0.1667, 0.4824], ["C", 0.1667, 0.6667, 0.4688], ["C", 0.3333, 0.0, 0.4688], ["C", 0.1667, 0.1667, 0.4688], ["C", 0.3333, 0.5, 0.4688], ["C", 0.5, 0.8333, 0.4688], ["C", 0.5, 0.3333, 0.4688], ["C", 0.6667, 0.6667, 0.4688], ["C", 0.8333, 0.0, 0.4688], ["C", 0.6667, 0.1667, 0.4688], ["C", 0.8333, 0.5, 0.4688], ["C", 0.0, 0.8333, 0.4688], ["C", 0.0, 0.3333, 0.4688], ["Si", 0.1667, 0.6667, 0.4281], ["Si", 0.3333, 0.0, 0.4281], ["Si", 0.1667, 0.1667, 0.4281], ["Si", 0.3333, 0.5, 0.4281], ["Si", 0.5, 0.8333, 0.4281], ["Si", 0.5, 0.3333, 0.4281], ["Si", 0.6667, 0.6667, 0.4281], ["Si", 0.8333, 0.0, 0.4281], ["Si", 0.6667, 0.1667, 0.4281], ["Si", 0.8333, 0.5, 0.4281], ["Si", 0.0, 0.8333, 0.4281], ["Si", 0.0, 0.3333, 0.4281], ["C", 1.0, 0.5, 0.4147], ["C", 0.1667, 0.8333, 0.4147], ["C", 0.0, 0.0, 0.4147], ["C", 0.1667, 0.3333, 0.4147], ["C", 0.3333, 0.6667, 0.4147], ["C", 0.3333, 0.1667, 0.4147], ["C", 0.5, 0.5, 0.4147], ["C", 0.6667, 0.8333, 0.4147], ["C", 0.5, 1.0, 0.4147], ["C", 0.6667, 0.3333, 0.4147], ["C", 0.8333, 0.6667, 0.4147], ["C", 0.8333, 0.1667, 0.4147], ["Si", 1.0, 0.5, 0.3738], ["Si", 0.1667, 0.8333, 0.3738], ["Si", 0.0, 0.0, 0.3738], ["Si", 0.1667, 0.3333, 0.3738], ["Si", 0.3333, 0.6667, 0.3738], ["Si", 0.3333, 0.1667, 0.3738], ["Si", 0.5, 0.5, 0.3738], ["Si", 0.6667, 0.8333, 0.3738], ["Si", 0.5, 1.0, 0.3738], ["Si", 0.6667, 0.3333, 0.3738], ["Si", 0.8333, 0.6667, 0.3738], ["Si", 0.8333, 0.1667, 0.3738], ["C", 0.1667, 0.6667, 0.3602], ["C", 0.3333, 0.0, 0.3602], ["C", 0.1667, 0.1667, 0.3602], ["C", 0.3333, 0.5, 0.3602], ["C", 0.5, 0.8333, 0.3602], ["C", 0.5, 0.3333, 0.3602], ["C", 0.6667, 0.6667, 0.3602], ["C", 0.8333, 0.0, 0.3602], ["C", 0.6667, 0.1667, 0.3602], ["C", 0.8333, 0.5, 0.3602], ["C", 0.0, 0.8333, 0.3602], ["C", 0.0, 0.3333, 0.3602], ["H", 0.1667, 0.6667, 0.3371], ["H", 0.3333, 0.0, 0.3371], ["H", 0.1667, 0.1667, 0.3371], ["H", 0.3333, 0.5, 0.3371], ["H", 0.5, 0.8333, 0.3371], ["H", 0.5, 0.3333, 0.3371], ["H", 0.6667, 0.6667, 0.3371], ["H", 0.8333, 0.0, 0.3371], ["H", 0.6667, 0.1667, 0.3371], ["H", 0.8333, 0.5, 0.3371], ["H", 0.0, 0.8333, 0.3371], ["H", 0.0, 0.3333, 0.3371], ["Si", 0.9991, 0.5047, 0.0021], ["Si", 0.1658, 0.8307, 0.0021], ["Si", 0.0052, 0.9969, 0.9985], ["Si", 0.1701, 0.3337, 1.0], ["Si", 0.3282, 0.6618, 0.0001], ["Si", 0.3361, 0.1666, 0.0007], ["Si", 0.497, 0.503, 0.0005], ["Si", 0.6681, 0.8308, 0.9995], ["Si", 0.4962, 0.0049, 0.9982], ["Si", 0.6674, 0.3389, 0.0003], ["Si", 0.8281, 0.6685, 0.0016], ["Si", 0.8357, 0.172, 0.9985], ["C", 0.1672, 0.6668, 0.015], ["C", 0.332, 0.999, 0.0144], ["C", 0.1675, 0.1661, 0.0128], ["C", 0.3303, 0.4994, 0.0148], ["C", 0.4995, 0.8352, 0.0105], ["C", 0.5, 0.3354, 0.0135], ["C", 0.664, 0.667, 0.0151], ["C", 0.8365, 0.0033, 0.011], ["C", 0.6672, 0.1679, 0.0121], ["C", 0.8326, 0.5035, 0.0147], ["C", 0.999, 0.8318, 0.0143], ["C", 0.0013, 0.3354, 0.0126], ["Si", 0.1668, 0.6665, 0.055], ["Si", 0.3333, 0.9997, 0.0546], ["Si", 0.1668, 0.1664, 0.0539], ["Si", 0.3326, 0.4997, 0.0547], ["Si", 0.4998, 0.8337, 0.0532], ["Si", 0.5, 0.3339, 0.0541], ["Si", 0.6659, 0.6663, 0.0548], ["Si", 0.8343, 0.0009, 0.0533], ["Si", 0.6666, 0.1664, 0.0536], ["Si", 0.8329, 0.5009, 0.0548], ["Si", 0.9997, 0.8331, 0.0546], ["Si", 0.0003, 0.3334, 0.054], ["C", 0.1667, 0.5, 0.0678], ["C", 0.3333, 0.8333, 0.0678], ["C", 0.1667, 1.0, 0.0678], ["C", 0.3333, 0.3333, 0.0678], ["C", 0.5, 0.6667, 0.0678], ["C", 0.5, 0.1667, 0.0678], ["C", 0.6667, 0.5, 0.0678], ["C", 0.8333, 0.8333, 0.0678], ["C", 0.6667, 1.0, 0.0678], ["C", 0.8333, 0.3333, 0.0678], ["C", 0.0, 0.6667, 0.0678], ["C", 0.0, 0.1667, 0.0678], ["Si", 0.1667, 0.5, 0.1086], ["Si", 0.3333, 0.8333, 0.1086], ["Si", 0.1667, 1.0, 0.1086], ["Si", 0.3333, 0.3333, 0.1086], ["Si", 0.5, 0.6667, 0.1086], ["Si", 0.5, 0.1667, 0.1086], ["Si", 0.6667, 0.5, 0.1086], ["Si", 0.8333, 0.8333, 0.1086], ["Si", 0.6667, 1.0, 0.1086], ["Si", 0.8333, 0.3333, 0.1086], ["Si", 0.0, 0.6667, 0.1086], ["Si", 0.0, 0.1667, 0.1086], ["C", 0.1667, 0.6667, 0.1222], ["C", 0.3333, 0.0, 0.1222], ["C", 0.1667, 0.1667, 0.1222], ["C", 0.3333, 0.5, 0.1222], ["C", 0.5, 0.8333, 0.1222], ["C", 0.5, 0.3333, 0.1222], ["C", 0.6667, 0.6667, 0.1222], ["C", 0.8333, 0.0, 0.1222], ["C", 0.6667, 0.1667, 0.1222], ["C", 0.8333, 0.5, 0.1222], ["C", 0.0, 0.8333, 0.1222], ["C", 0.0, 0.3333, 0.1222], ["Si", 0.1667, 0.6667, 0.1629], ["Si", 0.3333, 0.0, 0.1629], ["Si", 0.1667, 0.1667, 0.1629], ["Si", 0.3333, 0.5, 0.1629], ["Si", 0.5, 0.8333, 0.1629], ["Si", 0.5, 0.3333, 0.1629], ["Si", 0.6667, 0.6667, 0.1629], ["Si", 0.8333, 0.0, 0.1629], ["Si", 0.6667, 0.1667, 0.1629], ["Si", 0.8333, 0.5, 0.1629], ["Si", 0.0, 0.8333, 0.1629], ["Si", 0.0, 0.3333, 0.1629], ["C", 1.0, 0.5, 0.1764], ["C", 0.1667, 0.8333, 0.1764], ["C", 0.0, 0.0, 0.1764], ["C", 0.1667, 0.3333, 0.1764], ["C", 0.3333, 0.6667, 0.1764], ["C", 0.3333, 0.1667, 0.1764], ["C", 0.5, 0.5, 0.1764], ["C", 0.6667, 0.8333, 0.1764], ["C", 0.5, 1.0, 0.1764], ["C", 0.6667, 0.3333, 0.1764], ["C", 0.8333, 0.6667, 0.1764], ["C", 0.8333, 0.1667, 0.1764], ["Si", 1.0, 0.5, 0.2172], ["Si", 0.1667, 0.8333, 0.2172], ["Si", 0.0, 0.0, 0.2172], ["Si", 0.1667, 0.3333, 0.2172], ["Si", 0.3333, 0.6667, 0.2172], ["Si", 0.3333, 0.1667, 0.2172], ["Si", 0.5, 0.5, 0.2172], ["Si", 0.6667, 0.8333, 0.2172], ["Si", 0.5, 1.0, 0.2172], ["Si", 0.6667, 0.3333, 0.2172], ["Si", 0.8333, 0.6667, 0.2172], ["Si", 0.8333, 0.1667, 0.2172], ["C", 0.1667, 0.6667, 0.2308], ["C", 0.3333, 0.0, 0.2308], ["C", 0.1667, 0.1667, 0.2308], ["C", 0.3333, 0.5, 0.2308], ["C", 0.5, 0.8333, 0.2308], ["C", 0.5, 0.3333, 0.2308], ["C", 0.6667, 0.6667, 0.2308], ["C", 0.8333, 0.0, 0.2308], ["C", 0.6667, 0.1667, 0.2308], ["C", 0.8333, 0.5, 0.2308], ["C", 0.0, 0.8333, 0.2308], ["C", 0.0, 0.3333, 0.2308], ["H", 0.1667, 0.6667, 0.2539], ["H", 0.3333, 0.0, 0.2539], ["H", 0.1667, 0.1667, 0.2539], ["H", 0.3333, 0.5, 0.2539], ["H", 0.5, 0.8333, 0.2539], ["H", 0.5, 0.3333, 0.2539], ["H", 0.6667, 0.6667, 0.2539], ["H", 0.8333, 0.0, 0.2539], ["H", 0.6667, 0.1667, 0.2539], ["H", 0.8333, 0.5, 0.2539], ["H", 0.0, 0.8333, 0.2539], ["H", 0.0, 0.3333, 0.2539], ["O", 0.3568, 0.5214, 0.7512], ["O", 0.1805, 0.4093, 0.8045], ["O", 0.5735, 0.6925, 0.6745], ["O", 0.1582, 0.8109, 0.9664], ["Be", 0.2576, 0.1109, 0.7627], ["Be", 0.8228, 0.3024, 0.8477], ["O", 0.9816, 0.4708, 0.6253], ["O", 0.9935, 0.5211, 0.9665], ["O", 0.8055, 0.1507, 0.8383], ["O", 0.97, 0.3341, 0.6661], ["O", 0.6955, 0.3233, 0.6244], ["B", 0.452, 0.6054, 0.6874], ["Be", 0.8226, 0.4766, 0.6368], ["O", 0.3477, 0.1552, 0.9656], ["O", 0.1249, 0.3717, 0.7195], ["Be", 0.2807, 0.4815, 0.7166], ["O", 0.5309, 0.2187, 0.8104], ["B", 0.0177, 0.641, 0.8033], ["Be", 0.4382, 0.0823, 0.7953], ["Be", 0.5363, 0.6788, 0.829], ["O", 0.6882, 0.3594, 0.9659], ["O", 0.3467, 0.4933, 0.9197], ["O", 0.1365, 0.6524, 0.9198], ["O", 0.3117, 0.8232, 0.6686], ["Be", 0.2934, 0.134, 0.906], ["B", 0.3067, 0.2605, 0.8597], ["Be", 0.895, 0.8147, 0.908], ["B", 0.2557, 0.5327, 0.8529], ["O", 0.5322, 0.141, 0.7127], ["O", 0.1681, 0.16, 0.9156], ["O", 0.8455, 0.6338, 0.7555], ["O", 0.1291, 0.3547, 0.6271], ["B", 0.033, 0.6795, 0.9123], ["B", 0.3066, 0.4127, 0.8178], ["O", 0.4803, 0.0264, 0.9631], ["O", 0.6547, 0.4916, 0.7015], ["O", 0.1418, 0.7623, 0.7936], ["Be", 0.1641, 0.6595, 0.9528], ["O", 0.8528, 0.1976, 0.9619], ["Be", 0.8482, 0.0189, 0.6359], ["Be", 0.7063, 0.9833, 0.8237], ["B", 0.8469, 0.0069, 0.6964], ["O", 0.0148, 0.1883, 0.8671], ["O", 0.1875, 0.3387, 0.9644], ["O", 0.5457, 0.7598, 0.7406], ["O", 0.803, 0.9621, 0.6695], ["O", 0.0264, 0.8028, 0.9192], ["O", 0.6912, 0.856, 0.6252], ["O", 0.3873, 0.3729, 0.8792], ["B", 0.4494, 0.083, 0.7348], ["O", 0.9739, 0.1303, 0.703], ["B", 0.3284, 0.4412, 0.8946], ["B", 0.7902, 0.5198, 0.6937], ["Be", 0.6753, 0.1613, 0.6357], ["O", 0.8177, 0.1478, 0.6238], ["O", 0.8722, 0.2887, 0.7118], ["B", 0.6411, 0.0782, 0.7686], ["O", 0.2713, 0.8056, 0.7247], ["O", 0.0621, 0.8305, 0.7367], ["B", 0.7432, 0.7427, 0.9507], ["O", 0.0091, 0.2704, 0.9203], ["Be", 0.345, 0.5099, 0.9529], ["B", 0.6156, 0.8658, 0.7196], ["B", 0.4417, 0.675, 0.759], ["O", 0.7672, 0.1688, 0.7558], ["O", 0.3908, 0.0895, 0.9203], ["Be", 0.0693, 0.8723, 0.951], ["B", 0.9388, 0.7001, 0.7319], ["B", 0.9029, 0.2688, 0.937], ["O", 0.91, 0.5694, 0.8974], ["O", 0.4209, 0.4649, 0.6971], ["O", 0.8483, 0.3585, 0.9251], ["O", 0.2983, 0.0357, 0.7364], ["O", 0.5418, 0.9121, 0.7031], ["B", 0.3398, 0.3989, 0.7666], ["B", 0.8359, 0.3095, 0.6777], ["Be", 0.672, 0.8178, 0.6565], ["B", 0.5218, 0.4245, 0.6877], ["O", 0.5097, 0.0751, 0.7623], ["O", 0.3247, 0.6959, 0.627], ["B", 0.8044, 0.2838, 0.7375], ["O", 0.4854, 0.3261, 0.667], ["O", 0.2683, 0.024, 0.7899], ["B", 0.2543, 0.8904, 0.797], ["B", 0.4877, 0.8536, 0.8018], ["O", 0.8141, 0.7393, 0.8578], ["B", 0.0271, 0.3809, 0.6389], ["O", 0.5291, 0.0301, 0.6259], ["O", 0.3544, 0.1961, 0.6262], ["O", 0.4133, 0.4411, 0.7935], ["O", 0.6848, 0.8156, 0.9648], ["O", 0.3796, 0.5493, 0.8379], ["Be", 0.0351, 0.3211, 0.8869], ["B", 0.8917, 0.4352, 0.899], ["Be", 0.349, 0.7821, 0.6968], ["O", 0.7624, 0.9273, 0.7196], ["B", 0.2054, 0.8773, 0.7307], ["O", 0.392, 0.9163, 0.8066], ["Be", 0.0899, 0.0982, 0.8862], ["O", 0.025, 0.9791, 0.9638], ["O", 0.644, 0.6358, 0.8162], ["B", 0.2791, 0.7844, 0.6412], ["O", 0.7081, 0.1782, 0.671], ["O", 0.1904, 0.8239, 0.6264], ["O", 0.4819, 0.5192, 0.9666], ["O", 0.7855, 0.395, 0.745], ["O", 0.482, 0.4586, 0.6267], ["O", 0.9838, 0.0179, 0.6258], ["Be", 0.5797, 0.5084, 0.797], ["B", 0.7718, 0.4912, 0.7619], ["Be", 0.7957, 0.6696, 0.8288], ["O", 0.2837, 0.2636, 0.7578], ["O", 0.8149, 0.6794, 0.9658], ["O", 0.4204, 0.7231, 0.7847], ["O", 0.2121, 0.4536, 0.8775], ["O", 0.1685, 0.5693, 0.8384], ["O", 0.3444, 0.6264, 0.6984], ["O", 0.2451, 0.1232, 0.8703], ["B", 0.4096, 0.0906, 0.9492], ["O", 0.7645, 0.3744, 0.8289], ["B", 0.66, 0.3343, 0.81], ["O", 0.2927, 0.6319, 0.9651], ["Be", 0.5834, 0.0685, 0.6904], ["O", 0.279, 0.2867, 0.8323], ["Be", 0.8354, 0.441, 0.9539], ["B", 0.9017, 0.1128, 0.8498], ["Be", 0.1273, 0.2379, 0.9378], ["B", 0.1262, 0.4978, 0.8118], ["O", 0.5564, 0.8355, 0.8277], ["O", 0.9127, 0.3626, 0.8763], ["B", 0.8719, 0.8786, 0.8612], ["O", 0.0237, 0.5131, 0.7974], ["O", 0.6741, 0.4403, 0.7855], ["O", 0.9083, 0.6371, 0.7057], ["O", 0.8278, 0.6177, 0.6273], ["B", 0.4383, 0.3258, 0.6391], ["O", 0.7526, 0.7498, 0.9219], ["O", 0.8185, 0.4391, 0.6741], ["O", 0.9496, 0.9439, 0.8851], ["O", 0.8515, 0.9698, 0.8406], ["O", 0.9116, 0.6521, 0.8145], ["B", 0.0049, 0.2656, 0.7095], ["O", 0.6333, 0.9859, 0.7901]]}, "definitions": "The barrier for holes is the channel's valence edge less the insulator's, and that for electrons is the insulator's conduction edge less the channel's. By our own rule, the glass's valence edge passes over one filled level for every 20 anions, which in oxides usually puts it 0.2 to 0.7 eV under the highest, and with nitrogen can put it further. Its conduction edge passes over up to as many empty levels that are spread over fewer than ten atoms.", "run_times": ["r²SCAN and HSE06 on the channel's crystal (8 atoms): 8 s on 16 vCPUs (Intel Xeon).", "melt, quench and vibrations of the glass with PET-MAD, 6 runs (138 atoms): 2,445 to 4,229 s each on 4 vCPUs (AMD EPYC).", "r²SCAN relaxation of the glass in the DFT code, 6 runs (138 atoms): 174 to 626 s each on 16 vCPUs (Intel Xeon).", "levels of the glass in the DFT code, once with HSE06 and twice with dielectric-dependent PBE0, 6 runs (138 atoms): 273 to 420 s each on 16 vCPUs (Intel Xeon).", "melt and quench of the insulator on the channel with PET-MAD, 10 runs (311 atoms): 763 to 2,041 s each on 16 vCPUs (AMD EPYC, Intel Xeon).", "r²SCAN relaxation of the stack in the DFT code, 10 runs (407 atoms): 198 to 306 s each on 16 vCPUs (Intel Xeon)."]}